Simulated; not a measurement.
{"title": "HF replacing NH₂ on (*N)₂(*NH)Hf(NH₂), with H₂O as the proton's relay, on β-Si₃N₄(0001) with 6.0 NH₂ and 6.0 NH per nm²", "sort": "exchange of an end group", "process": "chemical etching, by neutral molecules or atoms in a vacuum, with no ions, light or solvent", "equation": "(*N)₂(*NH)Hf(NH₂) + HF(g) + H₂O(g) → (*N)₂(*NH)HfF + H₂O(g) + NH₃(g)", "notation": "A star marks an atom that is bound to the rest of the solid, a dot a dangling bond, and (g) one molecule or atom in the gas.", "surface": "β-Si₃N₄(0001) with 6.0 NH₂ and 6.0 NH per nm². Hf took the place of the reacting Si atom. The reacting atom also has a dative bond to *NH, which the step's equation leaves out.", "molecules": ["HF, hydrogen fluoride", "H₂O, water"], "series": [{"series": "A molecule breaks one of a surface atom's bonds (the etchant: HF; the surface: β-Si₃N₄(0001) with 6.0 NH₂ and 6.0 NH per nm²; the site: 1; the bond: to NH₂; the atom's end groups: (NH₂); the atom's bonds to the solid: 3; the reacting element: Hf)", "what_changes": "the proton's relay", "here": "H₂O"}, {"series": "A molecule breaks one of a surface atom's bonds (the etchant: HF; the proton's relay: H₂O; the surface: β-Si₃N₄(0001) with 6.0 NH₂ and 6.0 NH per nm²; the site: 1; the bond: to NH₂; the atom's end groups: (NH₂); the atom's bonds to the solid: 3)", "what_changes": "the reacting element", "here": "Hf"}], "method": {"slab": "The slab was cut from the bulk crystal, with five atomic planes. Its lowest layers are held at the bulk's places, and their cut bonds are capped with H. Its top was annealed with the learned potential PET-MAD-S 1.6, and r²SCAN+rVV10 then chose among several forms. For this record DFT relaxed all but the 60 held atoms of the slab's 159 (HfSi₄₄N₆₉H₄₅), in a periodic cell of 13.16 by 13.16 Å at 120° (1.50 nm²) that is 25 Å high. The cell's sides and the held atoms' places were set beforehand, with our DFT code, another plane-wave PAW code.", "dft": "Plane-wave PAW DFT in VASP 6.6.1, with a cutoff of 500 eV, the Γ point alone, Gaussian smearing of 0.01 eV and a dipole correction. Each gas is one molecule in a box, at the same cutoff. The PAW datasets are VASP's F_GW_new, H_GW, Hf_sv_GW, N_GW_new, O_GW_new and Si, whose projectors are applied in real space on slabs. Structures were converged on r²SCAN+rVV10's own forces, to 0.03 eV/Å unless a doubt says otherwise, by our optimiser, in which a learned potential only chooses the next point. Each energy is then a single point from a fresh start, with its total moment held at a whole number. Where a closed shell on a slab had orbitals that polarise easily, or a narrow gap, a start with opposed moments was tried too, and a triplet if that won, if the gap was narrow or, in r²SCAN+rVV10, if one atom had filled and empty levels close together. A molecule with a small gap was tried at other total moments. Other methods began from r²SCAN+rVV10's moments, and on a slab kept an open shell's total. The lowest state is given, and that search can miss a lower one. The values in HSE06-D3(BJ), rev-vdW-DF2 and RPBE are such single points on r²SCAN+rVV10's structures, and not those methods' own minima or saddles. RPBE has no dispersion term, so can put a state that dispersion binds, as it does a large adsorbed molecule, far too high. Short launches in RPBE start each run, seed its spins, and print the charges of r²SCAN+rVV10's orbitals, which they then hold still. Their energies and forces, of which VASP can warn, aren't used. HSE06's exact exchange is on VASP's coarser grid (PRECFOCK = Fast), which by an estimate puts about 1% of such cases off by 0.02 to 0.05 eV, or over 10% of a small value.", "search": "Paths were searched with the potential PET-MAD (PET-MAD-S 1.6, learned from r²SCAN without spin), with D3(BJ) added. From 1 choice of reacting atoms it relaxed 177 poses with the bonds half made, tried to climb from 27 of them to saddles, and drove the bonds from 16 other starts, and found 11 paths, repeats included. 5 of the lowest paths were then tried in DFT. The record gives one that runs downhill from the gas if there is one, and otherwise the lowest, preferring those without side reactions. Each saddle has a negative curvature in DFT, and was followed down on both sides. A lower path, or another reaction altogether, may exist. Any barrier between the gas and the path's start wasn't searched for in DFT. Beside those counts, a second search from 36 new starts, with another learned potential, offered DFT two further paths. The lowest product was also sought by a second search, from new starts. Adsorbed forms were then sought again, by 347 relaxations on PET-MAD, this time also keeping those in which a proton passes to a base. Some began on the nearby NH₂ groups, which was only tried for hydrogen halides. DFT relaxed 3 of the new forms, which gave the adsorbed complex.", "clusters": "A value “on a cluster” is the slab's in HSE06-D3(BJ), plus the named method's less HSE06-D3(BJ)'s on H19FHfN8OSi3, which is cut from each structure around the reacting atoms, with H on its 11 cut bonds. A gas is its own cluster. Those runs are PySCF's, all-electron and scalar-relativistic (X2C), with density fitting and no counterpoise correction. The functionals are in x2c-TZVPPall with added diffuse functions, and the VV10 and rVV10 terms are evaluated on densities that were converged without them. Whatever the cluster leaves out, such as most of a molecule's binding by dispersion, stays the hybrid's. As a test of the cut, the change from r²SCAN+rVV10 to HSE06-D3(BJ) in the reaction energy differs by 0.00 eV between cluster and slab, or 0% of that value. In six steps of deposition, ωB97M-V's values on a cluster lay a mean 0.07 eV (6%) from its values on the whole slab in our DFT code, mostly binding more, and 0.19 eV (25%) for one adsorption.", "zero_point_terms": "They are harmonic, from the vibrations of 15 atoms at and around the reacting bonds, with all the others held. DFT's are from central differences of 0.03 Å, which soften the turning of an X–H, so that a free H₂'s or HF's reads up to about 200i cm⁻¹. "}, "known_errors": ["Where 17 saddles from the same search were set against experiments, mostly for small molecules on silicon and metals, r²SCAN+rVV10's energy from the gas was off by 0.38 eV on average (70% of their mean size), and too low in 16. Against seven measured activation energies of eliminations from silanes, halodisilanes and germanes in the gas, r²SCAN+rVV10 with zero-point terms was off by 0.18 eV on average (8%), and missed our mark on the changes between like reactions (0.28 eV off, or about 100% of their mean size). On those molecules ωB97M-V (7%) and CCSD(T) (5%) met our marks. The highest step of one atom's removal didn't predict the measured activation energies of eight whole etches of Si and SiO₂, and missed our mark. Three of those, all by halogens or their atoms, had a stage for which no path to a stable product was found, and the other five were off by 0.8 eV on average (about 80%). These checks, and any counts of repeated searches, are from calculations in our DFT code, another code. The quickest 26 of 28 steps that were searched afresh in both codes had the same sort of outcome, though in one a search found only a part of the path. Their r²SCAN+rVV10 barriers and other energies differed by a mean 0.018 eV (under 2%), and by at most 0.05 eV but for two reaction energies (0.13 and 0.28 eV), whose searches probably found different products. The other 2 weren't compared.", "In a random 44 steps with a whole barrier, a harder search from another seed moved that by a mean 0.04 eV (3%), and lowered no highest saddle by over 0.05 eV, but in two it found only a barrier 0.3 or 0.5 eV (5 or 48%) higher. Of eight with a partial or stray path, it lowered one by 1.05 eV (75% of those barriers' mean). Of 11 with no barrier, it gave a saddle in one. ", "Energies are electronic ones, extrapolated to no smearing, with no zero-point, thermal or entropy terms and no spin–orbit coupling. They hold for this slab and coverage, and the slab's size wasn't varied for this case.", "A lower adsorbed form may still lie nearby. "], "doubts": ["The crystal's own narrow channels run straight through the slab, to its held back.", "Some of these results are doubtful; see the notes after them."], "reacting_bonds": {"mechanism_searched": "The reacting Hf atom gains F, and the N atom from which it parts gains H. The proton goes by way of H₂O, which takes it and gives up one of its own.", "site_and_mechanism": "by a relay", "bonds_to_form": ["Hf85–F160", "O162–H161", "N133–H163"], "bonds_to_break": ["F160–H161", "O162–H163", "Hf85–N133"]}, "outcome": "One saddle was found on the path. The step's largest rise is from the path's start to the products apart.", "values": [{"quantity": "barrier, for a later part of the step", "definition": "The energy of the saddle less that of the path's start.", "eV": {"r²SCAN+rVV10": 0.36, "HSE06-D3(BJ)": 0.34, "rev-vdW-DF2": 0.34, "RPBE": 0.18, "ωB97M-V on a cluster": 0.38}, "agreement": "The slab's 3 methods with dispersion span 0.02 eV, or 6% of r²SCAN+rVV10's value.", "zero_point_term_to_add_eV": {"r²SCAN+rVV10": -0.06}}, {"quantity": "saddle's energy from the gas, for a later part of the step", "definition": "The energy of the saddle less that of the reactants apart. It's negative where the saddle lies below the gas's level.", "eV": {"r²SCAN+rVV10": -2.21, "HSE06-D3(BJ)": -2.0, "rev-vdW-DF2": -2.01, "RPBE": -1.42, "ωB97M-V on a cluster": -2.03}, "agreement": "The slab's 3 methods with dispersion agree on the sign, and span 0.21 eV, or 10% of r²SCAN+rVV10's value. RPBE, without dispersion, has the same sign as r²SCAN+rVV10.", "zero_point_term_to_add_eV": {"r²SCAN+rVV10": 0.25}}, {"quantity": "reverse barrier, for a part of the step", "definition": "The energy of the saddle less that of the path's end.", "eV": {"r²SCAN+rVV10": 0.13, "HSE06-D3(BJ)": 0.21, "rev-vdW-DF2": 0.19, "RPBE": 0.35, "ωB97M-V on a cluster": 0.19}, "agreement": "The slab's 3 methods with dispersion span 0.08 eV, or 62% of r²SCAN+rVV10's value.", "zero_point_term_to_add_eV": {"r²SCAN+rVV10": 0.02}}, {"quantity": "largest rise", "definition": "Each method's own largest rise from one state to a later one, between the reactants and the products, among the states that it calculated. In r²SCAN+rVV10 it's from the path's start to the products apart.", "eV": {"r²SCAN+rVV10": 1.19, "HSE06-D3(BJ)": 1.04, "rev-vdW-DF2": 1.01, "RPBE": 0.28, "ωB97M-V on a cluster": 1.08}, "agreement": "The slab's 3 methods with dispersion span 0.18 eV, or 15% of r²SCAN+rVV10's value.", "zero_point_term_to_add_eV": {"r²SCAN+rVV10": -0.24}}, {"quantity": "adsorption energy", "definition": "The energy of the adsorbed complex less that of the reactants apart. It's negative where the gas binds, and includes a proton's move to a base. Only places near the reacting sites were searched.", "eV": {"r²SCAN+rVV10": -1.81, "HSE06-D3(BJ)": -1.61, "rev-vdW-DF2": -1.68, "RPBE": -0.93, "ωB97M-V on a cluster": -1.58}, "agreement": "The slab's 3 methods with dispersion agree on the sign, and span 0.20 eV, or 11% of r²SCAN+rVV10's value. RPBE, without dispersion, has the same sign as r²SCAN+rVV10.", "zero_point_term_to_add_eV": {"r²SCAN+rVV10": 0.25}}, {"quantity": "reaction energy", "definition": "The energy of the products apart less that of the reactants apart. It's negative where the step releases energy. The surface after was relaxed from this path's end, and may not be in its lowest form.", "eV": {"r²SCAN+rVV10": -1.38, "HSE06-D3(BJ)": -1.3, "rev-vdW-DF2": -1.34, "RPBE": -1.49, "ωB97M-V on a cluster": -1.33}, "agreement": "The slab's 3 methods with dispersion agree on the sign, and span 0.08 eV, or 6% of r²SCAN+rVV10's value. RPBE, without dispersion, has the same sign as r²SCAN+rVV10.", "zero_point_term_to_add_eV": {"r²SCAN+rVV10": 0.07}}, {"quantity": "reaction energy before anything leaves", "definition": "The energy of the path's end less that of the reactants apart.", "eV": {"r²SCAN+rVV10": -2.34, "HSE06-D3(BJ)": -2.21, "rev-vdW-DF2": -2.2, "RPBE": -1.77, "ωB97M-V on a cluster": -2.22}, "agreement": "The slab's 3 methods with dispersion agree on the sign, and span 0.14 eV, or 6% of r²SCAN+rVV10's value. RPBE, without dispersion, has the same sign as r²SCAN+rVV10.", "zero_point_term_to_add_eV": {"r²SCAN+rVV10": 0.23}}, {"quantity": "desorption energy of what leaves", "definition": "The energy of the products apart less that of the path's end. It includes the surface's relaxation afterwards, and no barrier to it was searched for.", "eV": {"r²SCAN+rVV10": 0.96, "HSE06-D3(BJ)": 0.91, "rev-vdW-DF2": 0.85, "RPBE": 0.28, "ωB97M-V on a cluster": 0.89}, "agreement": "The slab's 3 methods with dispersion agree on the sign, and span 0.11 eV, or 11% of r²SCAN+rVV10's value. RPBE, without dispersion, has the same sign as r²SCAN+rVV10.", "zero_point_term_to_add_eV": {"r²SCAN+rVV10": -0.16}}], "notes": ["In the adsorbed complex a proton is already shared or has passed to a base, and no other bond has changed.", "A separate search over sites and conformers found no product of this equation alone that lies more than 0.05 eV below this path's.", "No rate is given, since the barrier or the vibrations that were calculated don't support one."], "states": {"about": "All of these are r²SCAN+rVV10's, unless a key names another method. An atom's number is its place in the cell, and a bonded neighbour is any atom within about 1.3 times the sum of the covalent radii, which at a saddle can be a mere contact. Energies count from the surface before the step, with any arriving gas far away. An imaginary wavenumber is from DFT's curvature along a direction that the optimiser's model gave, so its size is roughly a lower limit. Stiff vibrations are the harmonic ones above 1300 cm⁻¹, of the atoms around the reacting bonds alone. A slab's gap and edges are those of the whole thin slab at its k-points, surface states and underside included, so they aren't the material's own. Where a molecule has no bound empty level, its LUMO is a state of its box. The dipole is the whole cell's, and is positive where its positive end is on top. Bader's charges are from VASP's smooth valence density, in basins that critic2 found, and in tests lay up to 0.23 e from those of our DFT code (about 6% of Si's, and 10% of H's). ", "in_order": [{"state": "the surface before the step", "is": "a minimum", "lengths_Å": {"Hf85–N133": 2.08}, "stiff_vibrations_per_cm": [1529, 3391, 3436, 3495, 3587], "bonded_neighbours_Å": {"Hf85": "N99 2.04, N79 2.04, N94 2.05, N133 2.08, N100 2.62", "N133": "H139 1.01, H136 1.01, Hf85 2.08"}, "bader_charges_e": {"Hf85": 2.42, "N133": -1.46}, "gap_eV": {"r²SCAN+rVV10": 3.64, "HSE06-D3(BJ)": 4.13}, "band_edges_from_the_vacuum_eV": {"r²SCAN+rVV10": {"highest_filled": -4.28, "lowest_empty": -0.64}, "HSE06-D3(BJ)": {"highest_filled": -4.86, "lowest_empty": -0.73}}, "dipole_e_Å": 0.72}, {"state": "the first arriving gas", "is": "a molecule of HF", "lengths_Å": {"F160–H161": 0.92}, "stiff_vibrations_per_cm": [4055], "bonded_neighbours_Å": {"F160": "H161 0.92", "H161": "F160 0.92"}, "bader_charges_e": {"F160": -0.77, "H161": 0.77}, "homo_lumo_gap_eV": {"r²SCAN+rVV10": 9.72, "HSE06-D3(BJ)": 10.73}}, {"state": "the second arriving gas", "is": "a molecule of H₂O", "lengths_Å": {"O162–H163": 0.96}, "stiff_vibrations_per_cm": [1629, 3778, 3882], "bonded_neighbours_Å": {"O162": "H163 0.96, H164 0.96", "H163": "O162 0.96"}, "bader_charges_e": {"O162": -1.25, "H163": 0.62}, "homo_lumo_gap_eV": {"r²SCAN+rVV10": 7.19, "HSE06-D3(BJ)": 7.95}}, {"state": "the adsorbed complex", "is": "a minimum off the path, the lowest that was found before the step's heavy atoms react, which may lie at another site", "energy_eV": -1.81, "lengths_Å": {"O162–H161": 2.55, "F160–H161": 1.67, "O162–H163": 1.0, "H161–N133": 1.05, "H161–Hf85": 2.72}, "bonded_neighbours_Å": {"Hf85": "N79 2.00, N99 2.02, N94 2.04, N133 2.30, N100 2.57", "N133": "H136 1.02, H139 1.02, H161 1.05, Hf85 2.30", "F160": "none", "H161": "N133 1.05", "O162": "H164 0.96, H163 1.00", "H163": "O162 1.00"}, "bader_charges_e": {"Hf85": 2.4, "N133": -1.42, "F160": -0.83, "H161": 0.55, "O162": -1.33, "H163": 0.68, "sum over the atoms from the gas": -0.32}, "gap_eV": {"r²SCAN+rVV10": 3.9, "HSE06-D3(BJ)": 4.44}, "dipole_e_Å": 0.47, "other_bonds_since_the_reactants": "N133–H161 formed"}, {"state": "the path's start", "is": "a minimum", "energy_eV": -2.58, "lengths_Å": {"Hf85–F160": 2.06, "O162–H161": 0.97, "N133–H163": 1.03, "F160–H161": 1.81, "O162–H163": 1.86, "Hf85–N133": 2.42}, "bonded_neighbours_Å": {"Hf85": "N94 2.04, N99 2.05, N79 2.09, N133 2.42, N100 2.76, F160 2.06", "N133": "H139 1.02, H136 1.02, H163 1.03, Hf85 2.42", "F160": "Hf85 2.06", "H161": "O162 0.97", "O162": "H161 0.97, H164 0.98", "H163": "N133 1.03"}, "bader_charges_e": {"Hf85": 2.5, "N133": -1.33, "F160": -0.79, "H161": 0.66, "O162": -1.33, "H163": 0.51, "sum over the atoms from the gas": -0.31}, "gap_eV": {"r²SCAN+rVV10": 3.73, "HSE06-D3(BJ)": 4.3}, "dipole_e_Å": 0.29}, {"state": "the saddle", "is": "a saddle", "energy_eV": -2.21, "lengths_Å": {"Hf85–F160": 2.0, "O162–H161": 0.97, "N133–H163": 1.02, "F160–H161": 1.84, "O162–H163": 2.29, "Hf85–N133": 3.38}, "angles_deg": {"H161–F160–Hf85": 130, "N133–Hf85–F160": 54, "F160–H161–O162": 162, "H163–O162–H161": 66, "O162–H163–N133": 137, "Hf85–N133–H163": 96}, "bonded_neighbours_Å": {"Hf85": "F160 2.00, N99 2.01, N79 2.04, N94 2.05, N100 2.70", "N133": "H139 1.01, H136 1.02, H163 1.02", "F160": "Hf85 2.00", "H161": "O162 0.97", "O162": "H161 0.97, H164 0.98", "H163": "N133 1.02"}, "bader_charges_e": {"Hf85": 2.46, "N133": -1.28, "F160": -0.78, "H161": 0.65, "O162": -1.35, "H163": 0.46}, "gap_eV": {"r²SCAN+rVV10": 3.76, "HSE06-D3(BJ)": 4.31}, "dipole_e_Å": 0.36}, {"state": "the path's end", "is": "a minimum", "energy_eV": -2.34, "lengths_Å": {"Hf85–F160": 2.0, "O162–H161": 0.97, "N133–H163": 1.02, "F160–H161": 1.87, "O162–H163": 3.97, "Hf85–N133": 4.26}, "bonded_neighbours_Å": {"Hf85": "F160 2.00, N79 2.02, N99 2.03, N94 2.03, N100 2.59", "N133": "H139 1.01, H163 1.02, H136 1.02", "F160": "Hf85 2.00", "H161": "O162 0.97", "O162": "H161 0.97, H164 0.98", "H163": "N133 1.02"}, "bader_charges_e": {"Hf85": 2.46, "N133": -1.29, "F160": -0.78, "H161": 0.66, "O162": -1.34, "H163": 0.41}, "gap_eV": {"r²SCAN+rVV10": 3.91, "HSE06-D3(BJ)": 4.46}, "dipole_e_Å": 0.26}, {"state": "the surface after the step", "is": "a minimum", "lengths_Å": {"Hf85–F160": 1.96}, "stiff_vibrations_per_cm": [3360, 3395], "bonded_neighbours_Å": {"Hf85": "F160 1.96, N79 2.03, N99 2.04, N94 2.04, N100 2.60", "F160": "Hf85 1.96"}, "bader_charges_e": {"Hf85": 2.47, "F160": -0.76}, "gap_eV": {"r²SCAN+rVV10": 3.82, "HSE06-D3(BJ)": 4.33}, "band_edges_from_the_vacuum_eV": {"r²SCAN+rVV10": {"highest_filled": -4.53, "lowest_empty": -0.72}, "HSE06-D3(BJ)": {"highest_filled": -5.13, "lowest_empty": -0.8}}, "dipole_e_Å": 0.51}, {"state": "the first leaving gas", "is": "a molecule of H₂O", "lengths_Å": {"O162–H161": 0.96}, "stiff_vibrations_per_cm": [1636, 3785, 3889], "bonded_neighbours_Å": {"H161": "O162 0.96", "O162": "H161 0.96, H164 0.96"}, "bader_charges_e": {"H161": 0.63, "O162": -1.24}, "homo_lumo_gap_eV": {"r²SCAN+rVV10": 7.19, "HSE06-D3(BJ)": 7.95}}, {"state": "the second leaving gas", "is": "a molecule of NH₃", "lengths_Å": {"N133–H163": 1.01}, "stiff_vibrations_per_cm": [1663, 1665, 3450, 3570, 3574], "bonded_neighbours_Å": {"N133": "H139 1.01, H136 1.01, H163 1.01", "H163": "N133 1.01"}, "bader_charges_e": {"N133": -1.23, "H163": 0.41}, "homo_lumo_gap_eV": {"r²SCAN+rVV10": 6.21, "HSE06-D3(BJ)": 6.76}}]}, "structures": {"about": "Positions in Å of the reacting groups and the atoms that hold them, with the vacuum along +z. The minima and saddles are r²SCAN+rVV10's. The slab is periodic in its plane, so two bonded atoms may be printed a cell apart.", "the path's start": "N79 2.00 1.32 11.48; Hf85 1.78 1.90 13.47; N94 2.25 3.88 13.32; N99 -0.15 2.36 12.94; N100 4.44 2.41 12.92; N133 3.25 0.91 15.11; H136 3.54 1.64 15.76; H139 4.10 0.45 14.80; F160 0.81 1.80 15.29; H161 0.86 0.28 16.27; O162 1.26 -0.57 16.53; H163 2.70 0.24 15.67; H164 0.94 -1.19 15.84", "the saddle": "N79 1.97 1.29 11.44; Hf85 1.73 1.91 13.37; N94 2.23 3.90 13.36; N99 -0.17 2.40 12.96; N100 4.36 2.37 12.93; N133 3.97 1.39 15.85; H136 3.18 1.74 16.37; H139 4.81 1.60 16.39; F160 1.31 1.25 15.21; H161 1.89 -0.26 16.08; O162 2.22 -1.15 16.25; H163 3.88 0.38 15.86; H164 1.56 -1.68 15.75", "the path's end": "N79 2.01 1.30 11.41; Hf85 1.80 1.93 13.32; N94 2.25 3.91 13.31; N99 -0.16 2.36 13.01; N100 4.33 2.34 12.94; N133 4.30 2.52 16.71; H136 3.39 2.17 16.41; H139 4.20 2.79 17.69; F160 2.12 1.26 15.17; H161 2.40 -0.38 16.03; O162 2.40 -1.33 16.23; H163 4.91 1.70 16.71; H164 1.61 -1.64 15.74"}, "notes_on_the_results": {"doubts": ["At the path's start F160–H161 and O162–H163 parted already. No saddle was located for that, and one may lie higher.", "One of the potential's lowest adsorbed complexes reacted as DFT relaxed it, by this step or another, so there may be a way with no barrier.", "At the saddle none of the step's own bonds is clearly forming or breaking: each is either well beyond a bond's length or little changed by the unstable mode, in which H139 moves most. So it's either a very loose saddle or that of another motion on the way, such as a group's turning. Values that rest on it are this path's, and a better path may lie lower."]}, "run_times": ["search for the step's paths with the learned potential PET-MAD and D3(BJ) (164 atoms): 8,695 s on 16 vCPUs (AMD EPYC).", "starts for a second search with the learned potential PET-MAD and D3(BJ) (164 atoms): 750 s on 8 vCPUs (AMD EPYC).", "searches for saddles and their ends with a learned potential, and not DFT (164 atoms): 66 s on one shared H100.", "single points on a second search's paths with the learned potential PET-MAD and D3(BJ) (164 atoms): 322 s on 4 vCPUs (AMD EPYC).", "search for the lowest product with the learned potential PET-MAD and D3(BJ), 3 runs (161 to 164 atoms): 372 to 473 s each on 16 vCPUs (AMD EPYC).", "first guesses at the step's saddles with the learned potential PET-MAD and D3(BJ) (161 atoms): 541 s on 16 vCPUs (AMD EPYC).", "relaxations with a learned potential, and not DFT (157 atoms): 28 s on one shared H100.", "checks of the proposed structures with the learned potential PET-MAD and D3(BJ) (161 atoms): 72 s on 8 vCPUs (AMD EPYC).", "search for adsorbed complexes with the learned potential PET-MAD and D3(BJ), 3 runs (164 atoms): 803 to 1,208 s each on 16 vCPUs (AMD EPYC, Intel Xeon).", "single points of a molecule or a capped cluster in HSE06-D3(BJ), ωB97M-V, r²SCAN+rVV10, in a triple-zeta basis, in PySCF, 6 runs (26 to 33 atoms): 267 to 428 s each on 16 vCPUs (AMD EPYC).", "single points of a molecule or a capped cluster in HSE06-D3(BJ), ωB97M-V, r²SCAN+rVV10, in a triple-zeta basis, in PySCF, 4 runs (2 to 4 atoms): 10 to 12 s each on 8 vCPUs (AMD EPYC, Intel Xeon)."]}